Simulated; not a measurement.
{"formula": "CePtGe2", "space_group": "Immm", "property": "a calculation that gave no result", "of": {"calculation": "the analysis of the Fermi level"}, "method": {"name": "the analysis of the Fermi level, for the crystal as relaxed in r²SCAN", "program": "dft"}, "notes": ["The remaining notes are on the crystal's structure and ground state.", "r²SCAN leaves the 4f electron of trivalent Ce at the Fermi level, which can make an insulator a metal. A partly filled 4f shell has several states in r²SCAN, and a calculation can end in one that is up to 0.1 eV per atom above the lowest.", "r²SCAN can give a metal moments that are too large, or that the real one lacks, and can choose the wrong order."], "caution": "The crystal's structure or ground state is in some doubt; see the notes after the results.", "structure": {"cell": {"a": 4.454, "b": 8.802, "c": 16.583}, "sites": [["Ce", "4g", 0, 0.2445, 0], ["Ce", "4i", 0, 0, 0.2037], ["Pt", "8l", 0, 0.2468, 0.3503], ["Ge", "4i", 0, 0, 0.4265], ["Ge", "4j", 0.5, 0, 0.0742], ["Ge", "8l", 0, 0.3491, 0.198]], "relaxed_in": "r²SCAN", "starting_structure": "a calculated one from the Materials Project"}, "ground_state": {"method": "r²SCAN", "program": "dft", "energy_above_hull_meV_per_atom": 0, "magnetic_order": "antiferromagnetic", "kind_of_order_is_decided_in_this_method": false}, "notes_on_the_results": {"notes": ["The DFT code has no result, since this run didn't finish.", "The remaining notes are on the crystal's structure and ground state.", "The magnetic order is undecided, since the lowest states are too close to rank with confidence."]}, "run_times": {"this_calculation": ["r²SCAN single point with density of states, with its SCF unconverged (32 atoms, 5×5×5 k-mesh, 9×9×9 k-mesh for the density of states, spin-polarised): 19 min on 16 vCPUs (AMD EPYC).", "r²SCAN single point with density of states, with its SCF unconverged, 2 runs (32 atoms, 7×7×7 k-mesh, 9×9×9 k-mesh for the density of states, spin-polarised): 30 to 74 min each on 32 vCPUs (AMD EPYC).", "r²SCAN single point with density of states (32 atoms, 5×5×5 k-mesh, 9×9×9 k-mesh for the density of states, spin-polarised): 42 min on 32 vCPUs (AMD EPYC).", "r²SCAN single point with density of states, out of memory (32 atoms, 7×7×7 k-mesh, 9×9×9 k-mesh for the density of states, spin-polarised): 4 s on 32 vCPUs (Intel Xeon).", "Together these used 83 vCPU-hours."]}}